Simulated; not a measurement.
{"title": "HF breaking the last Si–Ge back bond of (*Ge)SiF₃, on Si(100)-(2×1), with one F on each dimer atom (after 2 F₂)", "sort": "cleavage of the last back bond", "process": "chemical etching, by neutral molecules or atoms in a vacuum, with no ions, light or solvent", "equation": "(*Ge)SiF₃ + HF(g) → *GeH + SiF₄(g)", "notation": "A star marks an atom that is bound to the rest of the solid, a dot a dangling bond, and (g) one molecule or atom in the gas.", "surface": "Si(100)-(2×1), with one F on each dimer atom. Ge took the place of three of the Si atoms that bind the reacting atom to the solid. The surface had already been through (*Ge)₂(*GeF)SiF + F₂(g) → (*Ge)₂SiF₂ + *GeF₂. Then came (*Ge)₂SiF₂ + F₂(g) → (*Ge)SiF₃ + *GeF. Each earlier step gave the lowest such product that a search found, whatever its barrier.", "molecules": ["HF, hydrogen fluoride"], "series": [{"series": "A molecule breaks one of a surface atom's bonds (the proton's relay: none; the surface: Si(100)-(2×1), with one F on each dimer atom; the site: 1; the bond: to *Ge (a back bond); the atom's end groups: F₃; the atom's bonds to the solid: 1; the earlier steps: 2 × F₂; the atom's replaced neighbours: 3 Ge)", "what_changes": "the etchant", "here": "HF"}, {"series": "A molecule breaks one of a surface atom's bonds (the etchant: HF; the proton's relay: none; the surface: Si(100)-(2×1), with one F on each dimer atom; the site: 1; the atom's end groups: F₃; the atom's bonds to the solid: 1; the earlier steps: 2 × F₂; the kind of bond: one to the solid)", "what_changes": "the atom's replaced neighbours", "here": "3 Ge, bond to *Ge (a back bond)"}, {"series": "A molecule breaks one of a surface atom's bonds (the etchant: HF; the proton's relay: none; the surface: Si(100)-(2×1), with one F on each dimer atom; the site: 1; the atom's end groups at first: F; the atom's replaced neighbours: 3 Ge; the kind of bond: one to the solid; the earlier steps' gas: F₂)", "what_changes": "the number of earlier steps on that atom, and where an atom has unlike bonds the one that breaks", "here": "2, (*Ge)SiF₃, bond to *Ge (a back bond)"}, {"series": "A molecule breaks one of a surface atom's bonds (the etchant: HX; the proton's relay: none; the surface: Si(100)-(2×1), with one X on each dimer atom; the site: 1; the bond: to *Ge (a back bond); the atom's end groups: X₃; the atom's bonds to the solid: 1; the earlier steps: 2 × X₂; the atom's replaced neighbours: 3 Ge)", "what_changes": "the halogen X", "here": "F"}], "method": {"slab": "The slab was cut from the bulk crystal, with 7 atomic layers and an H-capped back. The lowest 2 layers and their H are held. For this record DFT relaxed all but the 32 held atoms of the slab's 84 (Ge₃Si₅₃H₁₆F₁₂), in a periodic cell of 10.87 by 10.87 Å at 90° (1.18 nm²) that is 27.5 Å high.", "dft": "Plane-wave PAW DFT, with a cutoff of 570 eV (around which the plane waves fade out), a 2×2 mesh of k-points shifted from Γ by 0.5 and 0.5 of a step, Gaussian smearing of 0.01 eV and a dipole correction. Each gas is one molecule in a box, at the same cutoff. Structures were converged on r²SCAN+rVV10's own forces, to 0.03 eV/Å unless a doubt says otherwise, by our optimiser, in which a learned potential only chooses the next point. Each energy is then a single point with a search for lower electronic states, magnetic ones included. The values in HSE06-D3(BJ), rev-vdW-DF2, RPBE and ωB97M-V are such single points on r²SCAN+rVV10's structures, and not those methods' own minima or saddles. RPBE has no dispersion term, so can put a state that dispersion binds, as it does a large adsorbed molecule, far too high.", "search": "Paths were searched with the potential PET-MAD (PET-MAD-S 1.6, learned from r²SCAN without spin), with D3(BJ) added. From 1 choice of reacting atoms it relaxed 286 poses with the bonds half made, tried to climb from 8 of them to saddles, and drove the bonds from 78 other starts, and found 4 paths, repeats included. 4 of the lowest paths were then tried in DFT. A path, or another reaction altogether, may exist. Beside those counts, a second search from 22 new starts, with another learned potential, offered DFT no further path. The lowest product was also sought by a second search, from new starts.", "zero_point_terms": "They are harmonic, from the vibrations of 11 atoms at and around the reacting bonds, with all the others held.", "warnings": "The optimiser's points go through the program's interface for dynamics, which can warn of a trajectory's energy whenever the search jumps to an unrelated structure. A real change of electronic state at a given structure shows against its single point, and is then listed as a doubt."}, "known_errors": ["Where 17 saddles from the same search were set against experiments, mostly for small molecules on silicon and metals, r²SCAN+rVV10's energy from the gas was off by 0.38 eV on average (70% of their mean size), and too low in 16. Against seven measured activation energies of eliminations from silanes, halodisilanes and germanes in the gas, r²SCAN+rVV10 with zero-point terms was off by 0.18 eV on average (8%), and missed our mark on the changes between like reactions (0.28 eV off, or about 100% of their mean size). On those molecules ωB97M-V (7%) and CCSD(T) (5%) met our marks. The highest step of one atom's removal didn't predict the measured activation energies of eight whole etches of Si and SiO₂, and missed our mark. Three of those, all by halogens or their atoms, had a stage for which no path to a stable product was found, and the other five were off by 0.8 eV on average (about 80%).", "In a random 44 steps with a whole barrier, a harder search from another seed moved that by a mean 0.04 eV (3%), and lowered no highest saddle by over 0.05 eV, but in two it found only a barrier 0.3 or 0.5 eV (5 or 48%) higher. Of eight with a partial or stray path, it lowered one by 1.05 eV (75% of those barriers' mean). Of 11 with no barrier, it gave a saddle in one. ", "Energies are electronic ones, extrapolated to no smearing, with no zero-point, thermal or entropy terms and no spin–orbit coupling. They hold for this slab and coverage, and the slab's size wasn't varied for this case.", "A surface that earlier steps prepared may not be in its lowest form. ", "The earlier steps leave the group in a pit, where its neighbours' new atoms can press on it, and its leaving relieves that strain. "], "doubts": ["Some of these results are doubtful; see the notes after them."], "reacting_bonds": {"mechanism_searched": "The reacting Si atom gains F, and the Ge atom from which it parts gains H.", "where_the_product's_search_began": "directly", "bonds_to_form": ["Si49–F85", "Ge41–H86"], "bonds_to_break": ["F85–H86", "Si49–Ge41"]}, "outcome": "No path for this step was found, so the barrier is unknown. The search ended thus: “The search hadn't ended after 540 DFT calculations.” The product is the lowest that a separate search with the potential found, relaxed by DFT.", "values": [{"quantity": "barrier", "definition": "No path was found.", "eV": null}, {"quantity": "adsorption energy", "definition": "The energy of the adsorbed complex less that of the reactants apart. It's negative where the gas binds, before it reacts. Only places near the reacting sites were searched.", "eV": {"r²SCAN+rVV10": -0.48, "HSE06-D3(BJ)": -0.34, "rev-vdW-DF2": -0.37, "RPBE": 0.05, "ωB97M-V": -0.45}, "agreement": "The slab's 4 methods with dispersion agree on the sign, and span 0.14 eV, or 29% of r²SCAN+rVV10's value. RPBE, without dispersion, has the opposite sign to r²SCAN+rVV10.", "zero_point_term_to_add_eV": {"r²SCAN+rVV10": 0.08}}, {"quantity": "reaction energy", "definition": "The energy of the products apart less that of the reactants apart. It's negative where the step releases energy.", "eV": {"r²SCAN+rVV10": -1.19, "HSE06-D3(BJ)": -1.14, "rev-vdW-DF2": -1.16, "RPBE": -1.84, "ωB97M-V": -1.12}, "agreement": "The slab's 4 methods with dispersion agree on the sign, and span 0.07 eV, or 6% of r²SCAN+rVV10's value. RPBE, without dispersion, has the same sign as r²SCAN+rVV10.", "zero_point_term_to_add_eV": {"r²SCAN+rVV10": 0.01}}], "states": {"about": "All of these are r²SCAN+rVV10's, unless a key names another method. An atom's number is its place in the cell, and a bonded neighbour is any atom within about 1.3 times the sum of the covalent radii, which at a saddle can be a mere contact. Energies count from the surface before the step, with any arriving gas far away. Stiff vibrations are the harmonic ones above 1300 cm⁻¹, of the atoms around the reacting bonds alone. Bader's charges are left out where their basins were doubtful, and on a slab with covalent bonds between like atoms, where their signs can mislead. Löwdin's are on another scale, and are too positive by the electrons that their orbitals miss, as their mean shows. A slab's gap and edges are those of the whole thin slab at its k-points, surface states and underside included, so they aren't the material's own. Those points omit Γ, so they can overstate even the slab's gap, and serve only to compare states. Where a molecule has no bound empty level, its LUMO is a state of its box. The dipole is the whole cell's, and is positive where its positive end is on top.", "in_order": [{"state": "the surface before the step", "is": "a minimum", "lengths_Å": {"Si49–Ge41": 2.37}, "bonded_neighbours_Å": {"Ge41": "Si49 2.37, Si50 2.39, Si34 2.39, Si37 2.40", "Si49": "F73 1.56, F83 1.60, F81 1.60, Ge41 2.37"}, "loewdin_charges_e": {"Ge41": -0.21, "Si49": 1.73, "mean of all atoms": 0.04}, "gap_eV": {"r²SCAN+rVV10": 1.61, "HSE06-D3(BJ)": 2.06}, "band_edges_from_the_vacuum_eV": {"r²SCAN+rVV10": {"highest_filled": -7.04, "lowest_empty": -5.44}, "HSE06-D3(BJ)": {"highest_filled": -7.43, "lowest_empty": -5.37}}, "dipole_e_Å": -1.2}, {"state": "the arriving gas", "is": "a molecule of HF", "lengths_Å": {"F85–H86": 0.92}, "stiff_vibrations_per_cm": [4095], "bonded_neighbours_Å": {"F85": "H86 0.92", "H86": "F85 0.92"}, "loewdin_charges_e": {"F85": -0.46, "H86": 0.53, "mean of all atoms": 0.04}, "homo_lumo_gap_eV": {"r²SCAN+rVV10": 9.73, "HSE06-D3(BJ)": 10.74}}, {"state": "the adsorbed complex", "is": "a minimum off the path, the lowest that was found with the gas whole, which may lie at another site", "energy_eV": -0.48, "lengths_Å": {"F85–H86": 0.95, "H86–F82": 1.59, "F85–Si53": 2.76}, "stiff_vibrations_per_cm": [3523], "bonded_neighbours_Å": {"Si53": "F77 1.59, Si45 2.34, Si44 2.36, Si50 2.42", "F82": "Ge52 1.77", "F85": "H86 0.95", "H86": "F85 0.95"}, "loewdin_charges_e": {"Si53": 0.73, "F82": -0.44, "F85": -0.46, "H86": 0.49, "mean of all atoms": 0.04}, "gap_eV": {"r²SCAN+rVV10": 1.61, "HSE06-D3(BJ)": 2.07}, "dipole_e_Å": -1.15}, {"state": "the surface after the step", "is": "a minimum", "lengths_Å": {"Ge41–H86": 1.52}, "stiff_vibrations_per_cm": [2150], "bonded_neighbours_Å": {"Ge41": "H86 1.52, Si50 2.37, Si37 2.38, Si34 2.39", "H86": "Ge41 1.52"}, "loewdin_charges_e": {"Ge41": -0.05, "H86": 0.05, "mean of all atoms": 0.04}, "gap_eV": {"r²SCAN+rVV10": 1.61, "HSE06-D3(BJ)": 2.07}, "band_edges_from_the_vacuum_eV": {"r²SCAN+rVV10": {"highest_filled": -6.95, "lowest_empty": -5.34}, "HSE06-D3(BJ)": {"highest_filled": -7.33, "lowest_empty": -5.26}}, "dipole_e_Å": -1.14}, {"state": "the leaving gas", "is": "a molecule of SiF₄", "lengths_Å": {"Si49–F85": 1.56}, "bonded_neighbours_Å": {"Si49": "F83 1.56, F85 1.56, F81 1.56, F73 1.56", "F85": "Si49 1.56"}, "loewdin_charges_e": {"Si49": 2.19, "F85": -0.47, "mean of all atoms": 0.06}, "homo_lumo_gap_eV": {"r²SCAN+rVV10": 10.51, "HSE06-D3(BJ)": 11.53}}]}, "structures": {"about": "Positions in Å of the reacting groups and the atoms that hold them, with the vacuum along +z. The minima and saddles are r²SCAN+rVV10's. The slab is periodic in its plane, so two bonded atoms may be printed a cell apart.", "the surface before the step": "Si34 2.74 8.23 12.43; Si37 5.35 5.40 12.35; Ge41 4.15 6.88 13.81; Si49 2.77 6.48 15.69; Si50 6.04 7.75 14.97; F73 3.32 5.65 16.90; F81 1.22 6.19 15.47; F83 2.72 8.00 16.20", "the surface after the step": "Si34 2.72 8.17 12.44; Si37 5.44 5.43 12.27; Ge41 4.17 6.79 13.75; Si50 5.98 7.68 14.98; H86 3.37 5.87 14.66"}, "notes_on_the_results": {"doubts": ["One of the potential's lowest adsorbed complexes reacted as DFT relaxed it, by this step or another, so there may be a way with no barrier."]}, "run_times": ["r²SCAN+rVV10 relaxation, with the learned potential PET-MAD choosing the steps, 18 runs (80 to 86 atoms): 29 to 189 s each on 16 vCPUs (AMD EPYC, Intel Xeon, Intel Xeon 6975P-C).", "r²SCAN+rVV10 single point, with a search for lower electronic states, 18 runs (80 to 86 atoms): 50 to 275 s each on 16 vCPUs (AMD EPYC, Intel Xeon).", "search for the lowest product with the learned potential PET-MAD and D3(BJ), 3 runs (82 to 86 atoms): 81 to 293 s each on 16 vCPUs (AMD EPYC).", "r²SCAN+rVV10 relaxation of a molecule in the DFT code, with the learned potential PET-MAD choosing the steps, 4 runs (2 to 5 atoms): 11 to 25 s each on 8 vCPUs (AMD EPYC).", "r²SCAN+rVV10 single point of a molecule in the DFT code, with a search for lower electronic states, 4 runs (2 to 5 atoms): 17 to 22 s each on 8 vCPUs (AMD EPYC).", "relaxations with the learned potential PET-MAD and D3(BJ) (84 atoms): 178 s on 8 vCPUs (AMD EPYC).", "search for the step's paths with the learned potential PET-MAD and D3(BJ), 2 runs (86 atoms): 4,320 to 9,640 s each on 16 vCPUs (AMD EPYC).", "starts for a second search with the learned potential PET-MAD and D3(BJ), 2 runs (86 atoms): 149 to 303 s each on 8 vCPUs (AMD EPYC, Intel Xeon).", "searches for saddles and their ends with a learned potential, and not DFT, 2 runs (86 atoms): 122 to 172 s each on one shared H100.", "r²SCAN+rVV10 search for saddles and their ends in the DFT code, with the learned potential PET-MAD choosing the steps, 2 runs (86 atoms): 7,779 to 9,273 s each on 16 vCPUs (AMD EPYC).", "first guesses at the step's saddles with the learned potential PET-MAD and D3(BJ) (86 atoms): 164 s on 16 vCPUs (Intel Xeon).", "relaxations with a learned potential, and not DFT (81 atoms): 14 s on one shared H100.", "checks of the proposed structures with the learned potential PET-MAD and D3(BJ) (86 atoms): 37 s on 8 vCPUs (AMD EPYC).", "rev-vdW-DF2 single point of a molecule in the DFT code, with a search for lower electronic states, 2 runs (2 to 5 atoms): 9 to 17 s each on 8 vCPUs (AMD EPYC).", "RPBE single point of a molecule in the DFT code, with a search for lower electronic states, 2 runs (2 to 5 atoms): 6 to 10 s each on 8 vCPUs (AMD EPYC).", "HSE06-D3(BJ) single point of a molecule in the DFT code, with a search for lower electronic states, 2 runs (2 to 5 atoms): 12 to 16 s each on 8 vCPUs (AMD EPYC).", "ωB97M-V single point of a molecule in the DFT code, with a search for lower electronic states, 2 runs (2 to 5 atoms): 30 to 40 s each on 8 vCPUs (AMD EPYC).", "rev-vdW-DF2 single point, with a search for lower electronic states, 4 runs (81 to 86 atoms): 38 to 134 s each on 16 vCPUs (AMD EPYC, AMD EPYC 9755, Intel Xeon).", "RPBE single point, with a search for lower electronic states, 4 runs (81 to 86 atoms): 34 to 57 s each on 16 vCPUs (AMD EPYC, Intel Xeon).", "HSE06-D3(BJ) single point, with a search for lower electronic states (84 atoms): 15 s on one H200.", "ωB97M-V single point, with a search for lower electronic states (84 atoms): 40 s on one H200.", "HSE06-D3(BJ) single point, with a search for lower electronic states, 2 runs (81 to 86 atoms): 256 to 508 s each on 16 vCPUs (AMD EPYC, Intel Xeon 6975P-C).", "ωB97M-V single point, with a search for lower electronic states, 2 runs (81 to 86 atoms): 2,803 to 3,276 s each on 16 vCPUs (AMD EPYC 9755, Intel Xeon).", "r²SCAN+rVV10 force constants by finite differences in the DFT code, 4 runs (81 to 86 atoms): 473 to 1,875 s each on 16 vCPUs (AMD EPYC, Intel Xeon).", "r²SCAN+rVV10 force constants by finite differences in the DFT code, 2 runs (2 to 5 atoms): 25 to 86 s each on 8 vCPUs (AMD EPYC).", "HSE06-D3(BJ) single point, with a search for lower electronic states (86 atoms): 22 s on one H100.", "ωB97M-V single point, with a search for lower electronic states (86 atoms): 43 s on one H100."]}